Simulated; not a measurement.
{"formula": "RbCrO3Cl", "space_group": "P2_1/c", "property": "orbital make-up of the electronic states", "method": {"name": "r²SCAN, with Löwdin's projections of the states", "program": "our DFT code", "known_error": "In our tests on 61 crystals, our DFT code and VASP agreed within 0.05 eV on a centre and 1 point on a share nine times in ten, but another choice of orbitals often changes a share by 10 to 60% of itself, and typically moves a centre by 0.1 eV, or by 0.3 for an early metal's d and 0.7 for a metal's p."}, "notes": ["Our DFT code projects the states on free atoms' orbitals, made orthogonal by Löwdin's method, and our own script averages over energy, so counts and shares are approximate.", "A shell's centre is the mean energy of the middle 80% of its filled states, over all its element's atoms, and its marks are the means around their 10% and 90% points. Its count includes its share of the bonds, so a formally empty shell has one too.", "What a shell has below the lowest energy that is counted, as in the 2s bands of N, O and F, is left out, so its count can be short.", "Energies are from the valence-band top, and states are counted down to −12 eV, or −17 for Rb 4p. A shell may have gaps between its marks, so its centre is a mean and needn't be a level. Weight in a distant band can pull a mark far out, and the centre too.", "The shares of the highest filled and the lowest empty state are means over any states that are degenerate with them. Those within 0.3 eV can differ, since a flatter band nearby can outweigh that state.", "The rest of the states lies in shells that aren't named, such as most elements' outer s, or in no orbital, as between the atoms. Most metals' empty p shells aren't projected on, so their neighbours' counts and shares take in part of that weight.", "These states are calculated without spin–orbit coupling, which would split Rb 4p.", "The remaining notes are on the crystal's structure and ground state.", "In a chromate or an alkali metal's vanadate, the gap in r²SCAN can be too wide, as four were by 15 to 23% in our tests."], "structure": {"cell": {"a": 8.038, "b": 7.583, "c": 8.023, "beta": 90.9}, "sites": [["Rb", "4e", 0.1833, 0.1446, 0.1353], ["Cr", "4e", 0.2223, 0.6275, 0.1299], ["Cl", "4e", 0.4521, 0.7213, 0.6411], ["O", "4e", 0.0718, 0.7341, 0.6178], ["O", "4e", 0.2072, 0.5113, 0.2953], ["O", "4e", 0.2233, 0.5011, 0.9707]], "relaxed_in": "r²SCAN", "starting_structure": "a measured one from the Crystallography Open Database"}, "values": {"filled_shells": {"Rb 4p": {"electrons_per_atom": 6.0, "centre_eV": -7.89, "lower_mark_eV": -8.0, "upper_mark_eV": -7.8}, "Cr 3d": {"electrons_per_atom": 4.0, "centre_eV": -3.22, "lower_mark_eV": -3.7, "upper_mark_eV": -2.8}, "Cl 3p": {"electrons_per_atom": 5.4, "centre_eV": -1.49, "lower_mark_eV": -3.0, "upper_mark_eV": -0.4}, "O 2p": {"electrons_per_atom": 4.6, "centre_eV": -1.82, "lower_mark_eV": -3.5, "upper_mark_eV": -0.2}}, "shares_within_0.3_eV_of_the_valence_band_top_percent": {"O 2p": 91, "Cl 3p": 7, "the rest": 1}, "shares_within_0.3_eV_of_the_conduction_band_bottom_percent": {"Cr 3d": 53, "O 2p": 38, "Cl 3p": 4, "the rest": 5}, "shares_of_the_highest_filled_state_percent": {"O 2p": 97, "Cl 3p": 2, "the rest": 1}, "shares_of_the_lowest_empty_state_percent": {"Cr 3d": 53, "O 2p": 35, "Cl 3p": 2, "the rest": 9}}, "ground_state": {"method": "r²SCAN", "program": "our DFT code", "energy_above_hull_meV_per_atom": 5, "magnetic_order": "none"}, "notes_on_the_results": {"notes": ["The highest energy at which Rb 4p holds most of the states is −7.76 eV, and the next band begins 3.95 eV above that."]}, "run_times": {"this_property": ["Our DFT code, r²SCAN single point with density of states (24 atoms, 36 k-points, 392-point k-mesh for the density of states): 41 s on 16 vCPUs (AMD EPYC)."]}}